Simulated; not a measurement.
{"formula": "Hg2CrPaO6", "space_group": "R-3", "property": "magnetic ground state among collinear orders", "method": {"name": "r²SCAN+U (U = 1 eV on Cr)", "program": "dft", "known_error": "On oxides and halides with a U in our tests, it told rightly whether a magnet has a net moment or is an antiferromagnet in 158 of 184, missed measured ordered moments by 0.3 μB on average, and gave an order to 10 of 11 that really have none."}, "notes": ["The moments are spins alone, and a site's is that within a sphere whose radius is about 0.4 of its atom's shortest bond.", "The values with spin–orbit coupling rest on a further run, with no atom moved and the spins started along c. All the others leave it out.", "Few compounds of Pa have been made, so a missing competing phase is likelier than usual.", "In our tests on oxides, the gap in r²SCAN with a U missed measured ones by 0.5 eV on average, and was about as often too wide as too narrow."], "caution": "Some of these results are doubtful; see the notes after them.", "values": {"magnetic_order": "antiferromagnetic", "kind_of_order_is_decided_in_this_method": true, "net_moment_μB_per_formula_unit": 0.0, "site_moments_μB": {"Cr": [2.44, -2.44]}, "with_spin_orbit": {"sizes_of_spin_moments_μB": {"Cr": 2.44}}, "without_it_on_the_same_k_points": {"sizes_of_spin_moments_μB": {"Cr": 2.44}}, "list_of_orders": [{"order": "the ground state's order (spins opposed in 2/3 of the Cr–Cr pairs at 5.59 Å and 2/3 at 5.80 Å)", "energy_meV_per_magnetic_atom": -5.0}, {"order": "spins opposed in 2/3 of the Cr–Cr pairs at 5.59 Å and 1/3 at 5.80 Å", "energy_meV_per_magnetic_atom": -4.2}, {"order": "spins opposed in none of the Cr–Cr pairs at 5.59 Å and all at 5.80 Å", "energy_meV_per_magnetic_atom": -2.8}, {"order": "parallel spins", "energy_meV_per_magnetic_atom": 0}]}, "structure": {"cell": {"a": 5.587, "c": 14.476}, "sites": [["Hg", "6c", 0, 0, 0.2557], ["Cr", "3a", 0, 0, 0], ["Pa", "3b", 0, 0, 0.5], ["O", "18f", 0.0157, 0.4054, 0.7457]], "relaxed_in": "r²SCAN+U (U = 1 eV on Cr)", "starting_structure": "a calculated one from the Alexandria database"}, "ground_state": {"method": "r²SCAN+U", "program": "dft", "energy_above_hull_meV_per_atom": 75}, "notes_on_the_results": {"notes": ["By their coarse meshes of k-points, the list's energies can be several meV off.", "Spins are opposed in 2/3 of the Cr–Cr pairs at 5.59 Å and in 2/3 at 5.80 Å. The spins form alternating (012) layers, 4.0 Å apart.", "This is the lowest state found from five collinear starts. The list's distances and energies, per Cr, are from rougher runs with fewer k-points, on the structure relaxed from parallel spins. With the full k-points, and relaxed only where that promised a gain, this state lies 5.0 meV per Cr below parallel spins. Relaxing this order promised next to no gain, so its structure is the one to which the parallel start relaxed. The list leaves out the state without moments, which lies at +2950."]}}